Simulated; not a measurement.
{"formula": "HoCuS2", "space_group": "Pnma", "property": "self-trapping of a carrier as a small polaron", "of": {"carrier": "electron"}, "method": {"name": "r²SCAN supercell at one k-point, searched from several distortions in PBEsol, with the carrier's self-interaction avoided by taking its energy from an orbital of the distorted, neutral cell and its forces from a run with a twentieth of it, and corrected for the cell's size", "program": "VASP 6.6.1, with our DFT code for the permittivities, and pydefect 0.10.1 for the correction", "known_error": "In 34 cases in oxides and halides, of which only three were free holes, it agreed with measurement on whether a carrier traps itself."}, "notes": ["A starting distortion around a single atom was calculated for Ho and Cu, and for no other element. The 4f shell of Ho is frozen, so the electron can't go into it here. If it does in the real crystal, it is trapped more deeply.", "The remaining notes are on the crystal's structure and ground state.", "Ho is calculated as trivalent, with its 4f electrons held in the core, so their moment and levels are left out. Its PAW file is pslibrary's, regenerated with an added f projector that was set by agreement with VASP.", "r²SCAN puts Cu's and Ag's filled d levels too high, so such a compound's gap is typically 0.6 to 1.1 eV too narrow, and can close."], "structure": {"cell": {"a": 13.345, "b": 3.925, "c": 6.225}, "sites": [["Ho", "4c", 0.1342, 0.25, 0.0009], ["Cu", "4c", 0.4562, 0.25, 0.1225], ["S", "4c", 0.2965, 0.25, 0.258], ["S", "4c", 0.4606, 0.25, 0.7452]], "relaxed_in": "r²SCAN", "starting_structure": "a measured one from the Crystallography Open Database"}, "values": {"trapping_energy_eV": 0.0}, "ground_state": {"method": "r²SCAN", "program": "our DFT code", "energy_above_hull_meV_per_atom": 0, "magnetic_order_without_4f_moments": "none"}, "notes_on_the_results": {"notes": ["The supercell has 64 atoms, and its images lie 10.0 Å apart. In that cell, at one mean-value k-point, away from Γ, VASP relaxed three starting distortions with PBEsol, and then with r²SCAN the lowest that stayed localised. In r²SCAN, at that k-point, the undistorted cell's lowest empty orbital is 79% on Ho, 12% on Cu and 10% on S, counting only what lies within spheres about the atoms, which would miss much of it if it is s-like.", "No self-trapped electron was found. Held on and around one Ho (one with 6 S neighbours), it costs 0.27 eV more than a free electron at the conduction-band bottom, and is on the verge of spreading out. So the trapping energy is given as 0. A large polaron, wider than the cell, isn't ruled out."]}, "run_times": {"this_property": ["Our DFT code, r²SCAN single point (16 atoms, 30 k-points): 13 s on 4 vCPUs (AMD EPYC).", "Our DFT code, r²SCAN DFPT Γ-point phonons, permittivity and Born charges with their ground state (16 atoms, 48 k-points, 384-point k-mesh for the field's response in a reduced basis): 8.2 min on 16 vCPUs (AMD EPYC).", "pydefect, finite-size charge corrections, 4 runs: 2 to 6 s each on 4 vCPUs (AMD EPYC), summing to 17 s."]}}